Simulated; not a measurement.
{"formula": "MgNiO3", "space_group": "Pnma", "property": "band gap under pressure", "method": {"name": "r²SCAN+U (U = 2.4 eV on Ni), from cells of slightly less and more volume with the shape and atoms relaxed, at 0 K", "program": "dft", "known_error": "In our tests of r²SCAN on nine mostly stiff crystals without moments, the gap's dE/d ln V was on average 1.0 eV from the measured one and its dE/dP 7 meV per GPa, though a soft crystal's error per GPa can be many times that."}, "notes": ["The remaining notes are on the crystal's structure and ground state.", "In a compound of low-spin Fe, Co or Ni without moments, the gap in r²SCAN+U can be too wide as well as too narrow."], "caution": "Some of these results are doubtful; see the notes after them.", "structure": {"cell": {"a": 5.105, "b": 7.073, "c": 4.861}, "sites": [["Mg", "4c", 0.0731, 0.25, 0.4749], ["Ni", "4a", 0, 0, 0], ["O", "4c", 0.4451, 0.25, 0.6305], ["O", "8d", 0.1981, 0.5681, 0.6912]], "relaxed_in": "r²SCAN+U (U = 2.4 eV on Ni)", "starting_structure": "a guess, made by putting other elements into a known structure and scaling its cell"}, "values": {"gap_slope_with_pressure_meV_per_GPa": 6.9, "gap_slope_with_log_volume_eV": -1.4, "least_direct_gap_slope_with_log_volume_eV": -0.73, "hydrostatic_bulk_modulus_GPa": 203}, "ground_state": {"method": "r²SCAN+U", "program": "dft", "energy_above_hull_meV_per_atom": 172, "band_gap_eV": 0.38, "magnetic_order": "none"}, "notes_on_the_results": {"notes": ["With 1% less and more volume (steps of 0.01 in ln V), and the shape and atoms relaxed, the pressure changes by +2.07 and −1.98 GPa, which is a bulk modulus of 203 GPa. Each 1% of volume changes a by 0.26%, b by 0.38% and c by 0.36%.", "The r²SCAN+U gap changes by +14 meV when squeezed and by −14 meV when stretched, so dE/d ln V is −1.40 eV and dE/dP is 6.9 meV per GPa.", "The least direct gap changes by +8 meV when squeezed and by −7 meV when stretched, so its dE/d ln V is −0.73 eV and its dE/dP is 3.6 meV per GPa.", "A slope of under 1 eV in the volume is within the method's error, so even its sign is unsure.", "The remaining notes are on the crystal's structure and ground state.", "Another structure of this formula, one built by analogy with a form of MgMnO₃, in space group R-3, lies 94 meV per atom below the crystal."]}, "run_times": {"this_property": ["r²SCAN+U relaxation in a fixed cell, 6 runs (20 atoms, 216 k-points): from 6 s to 18 s (both of those: 1 step) on 16 vCPUs (AMD EPYC), summing to 79 s.", "r²SCAN+U single point with band energies, 3 runs (20 atoms, 216 k-points, bands at 44 k-points): 6 to 8 s each on 16 vCPUs (AMD EPYC), summing to 21 s.", "Together these used 27 vCPU-minutes."]}}